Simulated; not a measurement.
{"material": "amorphous N₅₂Si₄₈ at 2.539 g/cm³", "family": "covalent amorphous films", "design": {"base": "Si", "second": "N", "second_percent": 52, "third": null, "third_percent": 0, "fourth": null, "fourth_percent": 0, "packing": 86}, "nominal_atomic_percent": {"N": 52.0, "Si": 48.0}, "method": "One cell of this glass, which learned potentials quenched from the melt and DFT then relaxed. One cell's values scatter about the glass's. Springs hindered gas molecules from forming while it was hot, and where there is Si they also hinder any O from bonding to C or H. The density is an input. So fast a quench leaves far more dangling bonds than a real film has, and the composition may really crystallise or unmix. VASP then calculated the cells in r²SCAN+rVV10 at one k-point, without spin. A cell counts as relaxed if no force is over 0.15 eV/Å. A learned potential proposes how the ions follow a strain or a field, and directions in which it slides are pinned. That can leave one cell's modulus a fifth too high. The moduli are Voigt's averages, an upper bound. Neighbours are counted within 0.4 Å of the sum of their covalent radii but not across four-membered rings, and their means are over the atoms other than hydrogen. The mean bond length averages each kind of bond's median, and leaves out bonds to hydrogen. The formation energy is from the elements' crystals and molecules, whose runs had their own cutoff and k-meshes, with no correction. The electrons' responses are plain r²SCAN's. The spectrum is of independent electrons on a finer mesh, with the empty bands raised by HSE06's shift. The index is at 633 nm, from ε∞ in a finite field, with that spectrum's dispersion. A defect's absorption can pull a cell's index below √ε∞.", "check_against_measurements": {"summary": "Against measurements on deposited films, at their measured densities, this method's mean error, and its root-mean-square error in a change, were: Young's modulus 15% high and 31% (9 cases, and 4 with no value); index 31% high and 76% (10 cases, and 7 with no value); dielectric constant κ 4% low and 23% (13 cases, and 1 with no value). Over amorphous materials of all sorts, they were 1% high and 2% for 50 bond lengths, and 1% high and 13% for 53 coordination numbers. The index did no better than predicting no change. No formation energy or thermal conductivity was compared.", "properties": {"Young's modulus": {"bar": "missed, with an error in a change of 31%, against a bar of 22% and 143% for predicting no change", "least_change_taken_as_resolved": "37%"}, "dielectric constant κ": {"bar": "missed, with an error in a change of 23%, against a bar of 15% and 40% for predicting no change", "least_change_taken_as_resolved": "27%"}, "mean bond length": {"bar": "missed, with an error in a change of 2.7% among films, against a bar of 2% and 22% for predicting no change", "least_change_taken_as_resolved": "4%"}, "mean coordination number": {"bar": "missed, with an error in a change of 13% (15% among films), against a bar of 10% and 69% for predicting no change", "least_change_taken_as_resolved": "17%"}}, "failed": {"refractive index": "an error in a change of 76%, against a bar of 3.5% and 18% for predicting no change"}}, "atoms_in_the_cell": {"N": 52, "Si": 48}, "density_g_per_cm3": 2.539, "youngs_modulus_gpa": 195.429, "mean_coordination": 3.46, "mean_bond_length_angstrom": 1.812, "formation_energy_ev_per_atom": -0.854, "pressure_gpa": -6.572, "bulk_modulus_gpa": 113.305, "shear_modulus_gpa": 80.587, "hse06_gap_between_levels_at_gamma_ev": 0.993, "failures": ["It gave no response to a field. Its ε∞ was very uneven or far too large, as a level in the gap can make it, and is left out."], "structure_from_the_learned_potential": {"cubic_cell_side_angstrom": 11.074, "positions_angstrom": {"N": [[10.5, 5.065, 9.061], [6.593, 7.927, 0.031], [6.507, 10.131, 2.104], [4.378, 8.184, 9.532], [8.876, 6.689, 4.335], [1.053, 5.837, 6.807], [6.842, 8.493, 4.178], [11.029, 5.74, 2.604], [9.153, 2.5, 6.81], [9.424, 7.901, 10.019], [0.289, 3.68, 0.396], [4.246, 6.067, 0.188], [2.804, 6.465, 2.627], [7.75, 5.067, 6.641], [1.011, 9.178, 5.635], [2.901, 7.911, 6.974], [5.583, 4.621, 7.862], [0.944, 7.116, 4.526], [4.089, 8.826, 4.247], [9.294, 3.97, 2.56], [7.775, 6.204, 9.192], [1.652, 9.006, 2.738], [1.754, 4.497, 4.37], [7.125, 9.325, 8.885], [1.511, 3.794, 8.949], [8.569, 8.126, 1.866], [5.378, 9.036, 6.788], [10.092, 10.404, 9.184], [7.848, 3.473, 9.205], [4.538, 8.367, 1.778], [0.071, 0.424, 6.726], [1.791, 0.831, 8.689], [9.692, 5.957, 0.439], [0.89, 2.893, 6.459], [4.125, 10.681, 8.906], [10.416, 2.061, 9.132], [0.345, 0.22, 2.358], [8.128, 10.379, 0.205], [5.251, 2.73, 10.003], [10.115, 4.469, 5.19], [0.002, 8.871, 0.54], [7.721, 3.184, 4.499], [10.116, 1.581, 4.356], [3.607, 2.396, 7.705], [2.192, 6.325, 9.329], [2.204, 10.769, 0.338], [8.592, 0.976, 2.55], [1.563, 9.103, 9.275], [3.092, 10.772, 6.339], [6.661, 1.662, 0.596], [9.899, 9.446, 3.801], [7.775, 1.023, 9.067]], "Si": [[10.367, 4.684, 1.395], [8.532, 8.219, 3.598], [0.02, 3.529, 9.779], [2.495, 10.538, 9.738], [3.228, 5.113, 10.163], [1.425, 10.824, 5.72], [0.706, 4.469, 5.733], [2.788, 7.856, 8.762], [3.447, 0.647, 7.712], [1.037, 9.971, 1.443], [5.882, 5.251, 6.157], [0.023, 0.564, 8.455], [6.879, 2.201, 10.024], [1.702, 0.901, 3.379], [4.97, 2.225, 0.651], [9.798, 7.674, 0.765], [4.668, 3.537, 2.655], [0.485, 8.74, 4.059], [8.88, 2.49, 3.386], [9.734, 5.318, 3.717], [8.279, 10.555, 9.576], [5.335, 9.349, 8.532], [5.541, 9.066, 3.145], [7.212, 4.827, 8.342], [4.474, 3.63, 8.76], [8.632, 3.802, 5.831], [9.967, 0.134, 3.302], [3.177, 8.154, 2.843], [10.916, 9.075, 9.895], [1.431, 7.477, 6.129], [8.828, 2.27, 8.455], [7.447, 0.397, 1.424], [2.299, 3.154, 3.344], [1.423, 5.91, 3.45], [8.721, 6.832, 6.22], [3.624, 5.32, 1.626], [4.882, 7.667, 0.141], [1.905, 2.589, 7.849], [5.958, 3.297, 4.681], [9.394, 6.09, 9.836], [10.574, 1.849, 5.989], [2.967, 1.103, 1.189], [3.826, 9.141, 5.998], [1.033, 5.41, 8.444], [7.376, 9.068, 1.047], [1.99, 3.426, 0.977], [6.519, 7.888, 5.865], [7.563, 7.844, 9.667]]}}, "structure_relaxed_by_dft": {"cubic_cell_side_angstrom": 11.074, "positions_angstrom": {"N": [[10.489, 5.072, 9.038], [6.58, 7.927, 0.026], [6.5, 10.138, 2.112], [4.372, 8.174, 9.52], [8.904, 6.692, 4.345], [1.089, 5.782, 6.754], [6.827, 8.463, 4.171], [11.036, 5.771, 2.567], [9.159, 2.519, 6.813], [9.429, 7.903, 10.03], [0.333, 3.697, 0.373], [4.182, 6.061, 0.224], [2.848, 6.475, 2.683], [7.761, 5.087, 6.629], [0.922, 9.129, 5.699], [2.893, 7.925, 6.949], [5.575, 4.637, 7.842], [0.942, 7.105, 4.514], [4.094, 8.87, 4.239], [9.346, 3.953, 2.548], [7.77, 6.23, 9.172], [1.656, 9.015, 2.762], [1.739, 4.466, 4.306], [7.121, 9.344, 8.892], [1.493, 3.799, 8.89], [8.554, 8.112, 1.866], [5.376, 9.011, 6.785], [10.08, 10.411, 9.225], [7.845, 3.503, 9.207], [4.532, 8.373, 1.778], [0.03, 0.411, 6.763], [1.769, 0.85, 8.69], [9.692, 5.939, 0.421], [0.892, 2.858, 6.427], [4.118, 10.684, 8.891], [10.41, 2.073, 9.139], [0.35, 0.218, 2.374], [8.098, 10.381, 0.207], [5.252, 2.768, 10.004], [10.129, 4.459, 5.169], [0.008, 8.876, 0.559], [7.749, 3.197, 4.49], [10.099, 1.558, 4.367], [3.602, 2.399, 7.712], [2.151, 6.358, 9.266], [2.192, 10.817, 0.341], [8.597, 0.973, 2.542], [1.563, 9.12, 9.276], [3.043, 10.758, 6.334], [6.654, 1.684, 0.594], [9.888, 9.439, 3.789], [7.791, 1.05, 9.088]], "Si": [[10.405, 4.67, 1.373], [8.524, 8.215, 3.598], [0.029, 3.541, 9.767], [2.487, 10.565, 9.739], [3.117, 5.11, 10.176], [1.34, 10.776, 5.744], [0.722, 4.425, 5.683], [2.779, 7.864, 8.729], [3.471, 0.652, 7.675], [1.053, 9.987, 1.46], [5.888, 5.14, 6.093], [0.002, 0.57, 8.481], [6.871, 2.226, 10.025], [1.694, 0.89, 3.426], [4.938, 2.257, 0.659], [9.814, 7.648, 0.797], [4.691, 3.473, 2.79], [0.471, 8.739, 4.079], [8.884, 2.49, 3.389], [9.743, 5.314, 3.7], [8.273, 10.57, 9.586], [5.323, 9.349, 8.528], [5.538, 9.077, 3.145], [7.198, 4.849, 8.33], [4.438, 3.675, 8.769], [8.643, 3.809, 5.813], [9.97, 0.128, 3.305], [3.179, 8.158, 2.858], [10.92, 9.08, 9.914], [1.413, 7.45, 6.128], [8.828, 2.3, 8.456], [7.435, 0.409, 1.42], [2.318, 3.139, 3.258], [1.434, 5.911, 3.429], [8.72, 6.836, 6.236], [3.758, 5.309, 1.751], [4.862, 7.645, 0.139], [1.893, 2.574, 7.829], [5.971, 2.967, 4.836], [9.393, 6.093, 9.821], [10.565, 1.834, 5.995], [2.957, 1.197, 1.197], [3.82, 9.155, 5.997], [1.018, 5.411, 8.399], [7.362, 9.062, 1.051], [2.161, 3.617, 0.826], [6.46, 7.804, 5.843], [7.557, 7.859, 9.663]]}}, "run_times": ["melt and quenches on learned NEPs in LAMMPS, and an anneal on PET-MAD-S 1.6, 6 runs (100 atoms): 4,591 to 4,750 s each on 4 vCPUs (AMD EPYC).", "r²SCAN+rVV10 relaxation in VASP, 6 runs (100 atoms): 334 to 991 s each on 16 vCPUs (AMD EPYC, Intel Xeon).", "r²SCAN response to a field in VASP, 4 runs (100 atoms): 659 to 1,736 s each on 16 vCPUs (AMD EPYC, Intel Xeon).", "r²SCAN response to a field in VASP (again, by damped steps, as the Born charges had missed their sum rule), 4 runs (100 atoms): 4,770 to 8,720 s each on 16 vCPUs (AMD EPYC).", "r²SCAN+rVV10 force constants in VASP, 4 runs (100 atoms): 505 to 820 s each on 16 vCPUs (AMD EPYC, Intel Xeon).", "r²SCAN+rVV10 elastic constants in VASP, 6 runs (100 atoms): 806 to 1,452 s each on 16 vCPUs (AMD EPYC, Intel Xeon).", "HSE06 levels in VASP, 4 runs (100 atoms): 100 to 123 s each on 16 vCPUs (AMD EPYC, Intel Xeon).", "r²SCAN optical spectrum in VASP, 4 runs (100 atoms): 367 to 553 s each on 16 vCPUs (AMD EPYC, Intel Xeon)."]}